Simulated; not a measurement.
{"formula": "SrLaZn2", "space_group": "P4/mmm", "property": "optical response and colour of a metal", "method": {"name": "r²SCAN", "program": "dft", "known_error": "In our tests on 21 metals, its reflectance near 633 nm missed the measured one by 4 percentage points in the median, but by 19 to 28 in copper, TiN and AuAl₂, and in an earlier test by 38 in VN."}, "notes": ["The spectrum is that of independent particles, without local fields or spin–orbit coupling. The free electrons' damping isn't calculated, but taken as 0.1 eV. The transitions between bands are smeared by 0.1 eV, and their lifetimes, which would smooth peaks and dips, are left out.", "A reflectance is a flat surface's at normal incidence, and the colour is that of its mirror reflection in daylight. They and ε are means over polarisations. The film is free-standing and has that mean ε, and the sunlight is AM1.5G. The sphere is far smaller than the wavelength, and a value for a range is a mean over photon energy. The dip is the lowest clear local minimum from 390 to 750 nm, and its place is only rough.", "r²SCAN misplaces the f levels of La, so the transitions from or to them are unreliable.", "The lowest plasmon is taken as the first energy at which ε₁ rises through zero with an ε₂ under 2, or under 5 if that zero is sharp. The strongest peak of energy loss can lie far higher. Over 8 eV ε₁ often grazes zero, so the plasmon can be many eV wide, and another zero could have counted. Its energy hasn't been tested against measurement."], "structure": {"cell": {"a": 5.409, "c": 3.785}, "sites": [["Sr", "1a", 0, 0, 0], ["La", "1c", 0.5, 0.5, 0], ["Zn", "2e", 0, 0.5, 0.5]], "relaxed_in": "r²SCAN", "starting_structure": "a calculated one from the Alexandria database"}, "values": {"unscreened_plasma_energy_of_free_electrons_eV": 3.74, "least_unscreened_plasma_energy_over_polarisations_eV": 3.57, "polarisation_of_plasmon_and_onset": "along c", "lowest_plasmon_eV": 11.15, "interband_onset_eV": null, "reflectance_percent": {"450 nm": 54, "550 nm": 65, "633 nm": 60, "650 nm": 61}, "permittivity_at_633_nm": {"ε1": -6.9, "ε2": 16}, "dip_in_reflectance": {"wavelength_nm": 620, "reflectance_percent": 60}, "interband_ε2": {"0.5 eV": 68, "0.75 eV": 47, "1 eV": 35, "1.25 eV": 23, "1.5 eV": 19, "2 eV": 16, "3 eV": 6.1, "5 eV": 3.9}, "plasmonic_quality_−ε1/ε2_at_633_nm": 0.44, "colour_CIELAB": {"L*": 84, "a*": -8, "b*": 8, "C*": 11}, "sunlight_absorbed_by_an_opaque_piece_percent": 36, "daylight_through_a_10_nm_film_percent": 30, "width_of_hyperbolic_range_eV": 0.0, "absorption_of_a_small_sphere_in_water_um2_per_um3": {"400 to 700 nm": 29, "700 to 1350 nm": 6.0}, "mean_interband_ε2_from_800_to_2500_nm": 36}, "ground_state": {"method": "r²SCAN", "program": "dft", "energy_above_hull_meV_per_atom": 55, "magnetic_order": "none"}, "notes_on_the_results": {"notes": ["The free electrons' plasma energy is 3.74 eV (3.6 across c and 4.0 along c). The plasmon is given for light polarised along c, where the crystal conducts best. That polarisation's ε₁ first rises through zero at 3.77 eV, but with an ε₂ of 6.5 that is too damped to count as a plasmon. The lowest zero that is sharp, or has little loss, is the plasmon at 11.15 eV.", "Up to 8 eV, the mean ε₂ of the transitions between bands has a local peak of 8.5 at 4.0 eV. For light polarised along c, the ε₂ of the transitions between bands is already over 1 at 0.3 eV, the lowest energy that is looked at, so no onset is given. A clear window, in which it stays under 1 just above the plasmon, is looked for only where the plasmon lies under 5 eV.", "At 633 nm, depending on the polarisation, it reflects 59% across c and 62% along c, a contrast of 3 points.", "Between 0.5 and 5 eV, a small sphere of it in water absorbs with its most prominent peak at 3.52 eV, where its cross-section for each volume is 57 μm² per μm³ and ε is −1.3 + 5.2i. By 5 eV that cross-section has risen further, to 136. The sphere's plasmon needs ε₁ near −3.5 and a small ε₂.", "From 3.66 eV to 3.76 eV, ε₁ is negative for one polarisation and positive for another, and that is the widest of several such stretches. But to count as hyperbolic it has to be larger in size than ε₂ in both, and no such range is 0.05 eV wide. Within that stretch it comes nearest at 3.72 eV, where ε is 0.44 + 5.9i across c and −0.46 + 6.1i along c."]}, "run_times": {"this_property": ["r²SCAN single point with independent-particle optics (4 atoms, 512 k-points, 72 bands, k·p interpolation between the k-points): 43 s on 4 vCPUs (AMD EPYC)."]}}